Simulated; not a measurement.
{"formula": "LaYAuSi3", "space_group": "Fmmm", "property": "optical response and colour of a metal", "method": {"name": "r²SCAN", "program": "dft", "known_error": "In our tests on 21 metals, its reflectance near 633 nm missed the measured one by 4 percentage points in the median, but by 19 to 28 in copper, TiN and AuAl₂, and in an earlier test by 38 in VN."}, "notes": ["The spectrum is that of independent particles, without local fields or spin–orbit coupling. The free electrons' damping isn't calculated, but taken as 0.1 eV. The transitions between bands are smeared by 0.1 eV, and their lifetimes, which would smooth peaks and dips, are left out.", "A reflectance is a flat surface's at normal incidence, and the colour is that of its mirror reflection in daylight. They and ε are means over polarisations. The film is free-standing and has that mean ε, and the sunlight is AM1.5G. The sphere is far smaller than the wavelength, and a value for a range is a mean over photon energy. The dip is the lowest clear local minimum from 390 to 750 nm, and its place is only rough.", "r²SCAN misplaces the f levels of La, so the transitions from or to them are unreliable.", "The lowest plasmon is taken as the first energy at which ε₁ rises through zero with an ε₂ under 2, or under 5 if that zero is sharp. The strongest peak of energy loss can lie far higher. Over 8 eV ε₁ often grazes zero, so the plasmon can be many eV wide, and another zero could have counted. Its energy hasn't been tested against measurement."], "values": {"unscreened_plasma_energy_of_free_electrons_eV": 2.58, "least_unscreened_plasma_energy_over_polarisations_eV": 2.32, "polarisation_of_plasmon_and_onset": "along c", "lowest_plasmon_eV": 14.7, "interband_onset_eV": null, "reflectance_percent": {"450 nm": 44, "550 nm": 49, "633 nm": 50, "650 nm": 50}, "permittivity_at_633_nm": {"ε1": 6.8, "ε2": 20}, "dip_in_reflectance": {"wavelength_nm": 440, "reflectance_percent": 44}, "interband_ε2": {"0.5 eV": 42, "0.75 eV": 28, "1 eV": 23, "1.25 eV": 19, "1.5 eV": 18, "2 eV": 20, "3 eV": 15, "5 eV": 7.8}, "colour_CIELAB": {"L*": 75, "a*": 0, "b*": 5, "C*": 5}, "sunlight_absorbed_by_an_opaque_piece_percent": 49, "daylight_through_a_10_nm_film_percent": 23, "width_of_hyperbolic_range_eV": 0.0, "absorption_of_a_small_sphere_in_water_um2_per_um3": {"400 to 700 nm": 14, "700 to 1350 nm": 5.5}, "mean_interband_ε2_from_800_to_2500_nm": 24}, "structure": {"cell": {"a": 8.207, "b": 8.654, "c": 14.314}, "sites": [["La", "8h", 0, 0.2445, 0], ["Y", "8f", 0.25, 0.25, 0.25], ["Au", "8i", 0, 0, 0.33], ["Si", "8i", 0, 0, 0.1642], ["Si", "16n", 0.2477, 0, 0.0831]], "relaxed_in": "r²SCAN", "starting_structure": "a calculated one from the Open Quantum Materials Database"}, "ground_state": {"method": "r²SCAN", "program": "dft", "energy_above_hull_meV_per_atom": 8, "magnetic_order": "none"}, "notes_on_the_results": {"notes": ["The free electrons' plasma energy is 2.58 eV (2.3 along a, 2.5 along b and 2.9 along c). The plasmon is given for light polarised along c, where the crystal conducts best. That polarisation's ε₁ first rises through zero at 0.78 eV, but with an ε₂ of 25 that is too damped to count as a plasmon. The lowest zero that is sharp, or has little loss, is the plasmon at 14.70 eV.", "For light polarised along c, the ε₂ of the transitions between bands is already over 1 at 0.3 eV, the lowest energy that is looked at, so no onset is given. A clear window, in which it stays under 1 just above the plasmon, is looked for only where the plasmon lies under 5 eV.", "At 633 nm, by axis, ε is 13 + 23i along a, −0.26 + 11i along b and 7.3 + 25i along c. Depending on the polarisation, it reflects 51% along a, 45% along b and 54% along c, a contrast of 9 points.", "The absorption of a small sphere of it in water has no strong, clear peak between 0.5 and 5 eV, but rises to 61 μm² per μm³ by 5 eV. The sphere's plasmon needs ε₁ near −3.5 and a small ε₂.", "From 3.42 eV to 5.09 eV, ε₁ is negative for one polarisation and positive for another, and that is the widest of several such stretches. But to count as hyperbolic it has to be larger in size than ε₂ in both, and no such range is 0.05 eV wide. Within that stretch it comes nearest at 4.08 eV, where ε is −4.8 + 13i along a, 2.4 + 9.4i along b and −6.1 + 11i along c."]}, "run_times": {"this_property": ["r²SCAN single point with independent-particle optics (12 atoms, 243 k-points, 107 empty bands, k·p interpolation between the k-points): 32 min on 4 vCPUs (AMD EPYC)."]}}